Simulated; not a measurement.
{"formula": "WRu7", "space_group": "P-6m2", "property": "surface energy and work function", "of": {"face": "(1 0 -1 1)", "terminations": ["2 Ru, with 2 Ru at 1.08 Å and WRu at 1.61 Å beneath it as cut", "2 Ru, with WRu at 1.04 Å beneath it as cut"]}, "method": {"name": "r²SCAN on a slab", "program": "dft", "known_error": "In our r²SCAN tests, work functions were 0.2 eV too low on average and up to 0.7 (37 faces of 16 crystals), and five elements' mean surface energies within 21% of measurement; compounds' are untested."}, "notes": ["The surface stress is rough: in our test on one face of a metal, it went from 0.8 to 1.9 N/m with the mesh and the thickness.", "The cut breaks 43.2 Ru–Ru (2.64 to 2.76 Å) and 14.4 W–Ru (2.68 to 2.72 Å) bonds per nm², for the two new faces together.", "The slab's two sides differ, so its energy and stress are their means, and any pair of numbers is in the order of the terminations.", "The slab is bare and stoichiometric. A learned potential (PET-OMat) chose its cut and starting positions, from which r²SCAN relaxed it, with its middle held. A reconstruction may have been missed, and no other thickness was tried.", "The values leave out spin–orbit coupling."], "structure": {"cell": {"a": 5.44, "c": 4.299}, "sites": [["W", "1a", 0, 0, 0], ["Ru", "1d", "1/3", "2/3", 0.5], ["Ru", "3j", 0.4966, 0.5034, 0], ["Ru", "3k", 0.8309, 0.1691, 0.5]], "relaxed_in": "r²SCAN", "starting_structure": "an ordered model of a disordered alloy, made by putting other elements into a structure from the Materials Project or the Crystallography Open Database and relaxing it with the learned potential PET-OMat", "slab": {"atoms": 32, "thickness_A": 12.7, "surface_cell": {"a": 5.44, "b": 6.93, "gamma": 66.9}}}, "values": {"mean_surface_energy_J_per_m2": 3.31, "work_function_eV": [4.52, 4.51], "mean_tensile_surface_stress_averaged_over_directions_N_per_m": 3.9, "outer_atoms_move_out_from_slab_middle_A": [{"Ru": -0.15}, {"Ru": -0.13}]}, "ground_state": {"method": "r²SCAN", "program": "dft", "energy_above_hull_meV_per_atom": 0, "magnetic_order": "none"}, "notes_on_the_results": {"notes": ["Another cut of this face gives 3.34 J/m², as the mean of its two sides."]}, "run_times": {"this_property": ["The learned potential PET-OMat, first guess at the structure, which DFT may not use (8 atoms): 12 s on 4 vCPUs (AMD EPYC).", "The learned potential PET-OMat, screening and relaxations of candidate slabs, 3 runs (at most 112 atoms): from 49 s (1 face) to 2.4 min (12 faces) on 16 vCPUs (AMD EPYC), summing to 4.2 min.", "r²SCAN relaxation in a fixed cell, 4 runs (cell with vacuum): from 25 s (24 atoms, 49 k-points, 5 steps) to 79 s (32 atoms, 49 k-points, 7 steps) on 16 vCPUs (AMD EPYC), summing to 3.4 min.", "r²SCAN single point, 4 runs (cell with vacuum): from 18 s (24 atoms, 100 k-points) to 56 s (32 atoms, 100 k-points) on 16 vCPUs (AMD EPYC), summing to 2.7 min.", "r²SCAN single point, 3 runs (8 atoms): from 20 s (1,600 k-points) to 2.4 min (2,100 k-points) on 4 vCPUs, summing to 3.9 min.", "Together these used 3.0 vCPU-hours.", "These runs were for 4 cuts of its faces together."]}}